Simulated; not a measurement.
{"formula": "Ca3Pt2Si4", "space_group": "C2/m", "property": "relaxed structure and formation energy", "method": {"name": "r²SCAN", "program": "dft", "known_error": "On alloys and other crystals with few anions or none in our tests, it missed measured formation enthalpies by 0.05 eV per atom and volumes by 1.5% on average. Its competing phases and elements may have used any of our builds. Put on one zero, their energies agreed within 0.13 meV per atom in nine of ten, but about one magnetic run in fifty ended in another state."}, "notes": ["A learned potential took the relaxation's first steps, and DFT finished it. No distortion of lower symmetry was looked for, except any that an order of spins or orbitals brings, so the crystal may be unstable against one.", "The values with spin–orbit coupling rest on a further run, with no atom moved. All the others leave it out.", "The hull is built from a list of measured and predicted phases of these elements, in the same method. Most of those were relaxed by a learned potential and then loosely by DFT, which in a few left the potential's cell as it was.", "In our tests the cohesive energies of 22 transition metals missed by 0.4 eV per atom on average, and a compound carries its elements' errors in proportion.", "The states at the Fermi level are averaged over about 0.1 eV.", "A label such as Ca1 counts that element's sites, in the structure's order.", "The formation energy is relative to fcc Ca, fcc Pt and diamond Si.", "Our list of phases has no other structure of this formula, so none was compared."], "values": {"formation_energy_eV_per_atom": -0.912, "energy_above_hull_meV_per_atom": 10, "cohesive_energy_eV_per_atom": 4.94, "band_gap_eV": 0.0, "states_at_fermi_level_per_eV_per_atom": 0.26, "unenhanced_sommerfeld_coefficient_mJ_per_K2_per_mol_of_atoms": 0.62, "density_g_per_cm3": 5.46, "volume_Å3_per_atom": 21.03, "magnetic_order": "none", "formation_energy_with_spin_orbit_eV_per_atom": -0.903, "band_gap_with_spin_orbit_eV": 0.0, "states_at_fermi_level_with_spin_orbit_per_eV_per_atom": 0.26, "dimensions_of_bonding": 3, "is_polar": false, "nearest_neighbours_Å": {"Pt–Si": 2.32, "Ca–Si": 3.17}, "neighbours": {"Ca1": "8 Si (4 at 3.17, 2 at 3.29 and 2 at 3.33 Å) and 4 Pt at 3.19 Å", "Ca2": "8 Si at 3.17 to 3.36 Å and 4 Pt (2 at 3.19, 1 at 3.28 and 1 at 3.30 Å)", "Pt": "3 Si (2 at 2.32 and 1 at 2.36 Å) and 6 Ca (4 at 3.19, 1 at 3.28 and 1 at 3.30 Å)", "Si1": "2 Pt at 2.32 Å, 1 Si at 2.35 Å and 6 Ca at 3.17 to 3.31 Å", "Si2": "1 Pt at 2.36 Å, 2 Si at 2.37 Å and 6 Ca at 3.17 to 3.36 Å"}, "shortest_distances_of_other_pairs_Å": {"Ca–Ca": 3.91, "Pt–Pt": 3.91}, "lowest_mixture_of_other_formulas": [{"formula": "Ca2PtSi3", "space_group": "P6/mmm", "share_of_atoms": 0.667, "formation_energy_eV_per_atom": -0.848, "structure_is_by_analogy": true}, {"formula": "CaPtSi", "space_group": "P2_13", "share_of_atoms": 0.333, "formation_energy_eV_per_atom": -1.071, "structure_is_from": "the Materials Project"}], "energy_above_that_mixture_meV_per_atom": 10}, "structure": {"cell": {"a": 11.471, "b": 3.909, "c": 8.521, "beta": 97.9}, "sites": [["Ca", "2a", 0, 0, 0], ["Ca", "4i", 0.3318, 0, 0.3361], ["Pt", "4i", 0.3901, 0, 0.7234], ["Si", "4i", 0.0516, 0, 0.3899], ["Si", "4i", 0.2804, 0, 0.9388]], "relaxed_in": "r²SCAN", "before_relaxation": {"source": "a calculated one from the Alexandria database", "space_group": "C2/m", "cell": {"a": 11.497, "b": 3.931, "c": 8.556, "beta": 98.29}, "sites": [["Ca", "2a", 0, 0, 0], ["Ca", "4i", 0.3313, 0, 0.3357], ["Pt", "4i", 0.3905, 0, 0.7236], ["Si", "4i", 0.0508, 0, 0.3899], ["Si", "4i", 0.2801, 0, 0.9391]]}}, "notes_on_the_results": {"notes": ["The relaxed crystal is itself among the listed phases, one from Alexandria.", "No moments survive from a start with parallel spins.", "Its electrons could fill whole bands, but these overlap the next by at least 1.82 eV."]}, "run_times": {"relaxation_and_ground_state": ["The learned potential PET-MAD, first guess at the structure, which DFT may not use (9 atoms): 14 s on 4 vCPUs (AMD EPYC).", "r²SCAN single point, 2 runs (9 atoms): 8 s (180 k-points, light settings) and 10 s (48 k-points, spin-polarised) on 4 vCPUs (AMD EPYC).", "r²SCAN single point, 2 runs (9 atoms): 9 s (180 k-points, spin-polarised, light settings) and 10 s (540 k-points) on 16 vCPUs (AMD EPYC).", "r²SCAN relaxation, 2 runs (9 atoms, 5 steps): 10 s (200 k-points) and 20 s (540 k-points) on 16 vCPUs (AMD EPYC).", "r²SCAN single point with band energies (9 atoms, 240 k-points, bands at 353 k-points): 18 s on 16 vCPUs (AMD EPYC).", "r²SCAN single point with density of states (9 atoms, 108 k-points, 864-point k-mesh for the density of states): 10 s on 16 vCPUs (AMD EPYC).", "r²SCAN+SOC single point with density of states (9 atoms, 108 k-points, 864-point k-mesh for the density of states): 40 s on 16 vCPUs (AMD EPYC).", "Together these used 33 vCPU-minutes."]}}